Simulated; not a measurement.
{"formula": "IrS2", "space_group": "Pnma", "property": "relaxed structure and ground state", "method": {"name": "OFR2", "program": "VASP 6.6.1", "in_general": "The crystal is relaxed with density functional theory in VASP, a plane-wave PAW code, using OFR2, a meta-GGA functional that takes the density's Laplacian in place of the orbitals' kinetic energy, with spin. DFT starts from a learned potential's guess (PET-MAD or PET-OMat) where that lies near the starting structure, and from the starting structure too where the guess goes far. A few collinear magnetic orders are tried wherever a moment survives, and the relaxation keeps the starting symmetry unless such an order lowers it. All this is at 0 K, for perfectly ordered crystals, without zero-point energy, spin–orbit coupling, a Hubbard U or long-range dispersion forces. VASP gives the energies, forces and stresses, and our own optimiser moves the atoms and the cell, with the stress corrected for the finite cutoff. In our tests 14 of 17 magnets with up to four atoms gave a result, for 4 to 38 core-hours each, and most larger ones hadn't after three hours on 16 CPUs. Its stress missed its energy's slope by enough to move the volumes of elemental H, Mn and Fe by 4 to 5%, and its forces on Zr were noisy by up to 0.08 eV/Å. Two elements that it doesn't take here converged in it to energies that seem too low by over 0.1 eV per atom, and a compound could do the same.", "caveats": ["In our tests this functional took one or more elements, which it isn't run on, to energies that seem too low by over 0.1 eV per atom. A compound could do the same."]}, "values": {"volume_Å3_per_atom": 16.7, "density_g_per_cm3": 8.5, "formation_energy_eV_per_atom": -0.488, "band_gap_eV": 0.53, "least_direct_gap_eV": 0.65, "magnetic_order": "none"}, "structure": {"cell": {"a": 19.89, "b": 3.575, "c": 5.635}, "sites": [["Ir", "4c", 0.0772, 0.25, 0.0733], ["Ir", "4c", 0.3042, 0.25, 0.0604], ["S", "4c", 0.1231, 0.25, 0.4546], ["S", "4c", 0.2628, 0.25, 0.6815], ["S", "4c", 0.3597, 0.25, 0.4358], ["S", "4c", 0.4914, 0.25, 0.7243]], "relaxed_in": "OFR2", "starting_structure": "a measured one from the Crystallography Open Database", "before_relaxation": {"space_group": "Pnma", "cell": {"a": 19.791, "b": 3.567, "c": 5.624}, "sites": [["Ir", "4c", 0.0769, 0.25, 0.076], ["Ir", "4c", 0.3038, 0.25, 0.0599], ["S", "4c", 0.1247, 0.25, 0.4531], ["S", "4c", 0.2631, 0.25, 0.672], ["S", "4c", 0.3585, 0.25, 0.4388], ["S", "4c", 0.4908, 0.25, 0.727]]}}, "measured": ["Measured at an unlisted temperature: a = 19.791 Å, b = 3.567 Å and c = 5.624 Å (Jobic et al., Journal of Solid State Chemistry 89, 315, 1990; COD 1538595). The relaxed volume is 0.9% larger. In the measured cell, the relaxed fractional coordinates put every atom within 0.06 Å of its measured place."], "notes_on_the_results": {"notes": ["Relaxed IrS₂: space group Pnma, 24 atoms in the primitive cell, 16.70 Å³ per atom, 8.50 g/cm³", "Neighbours: Ir1 has 6 S at 2.32 to 2.40 Å [IrS₆ octahedron, angles 81 to 101°]. Ir2 has 6 S at 2.29 to 2.39 Å [IrS₆ octahedron, angles 81 to 100°]. S1 has 3 Ir (1 at 2.33 and 2 at 2.38 Å). S2 has 3 Ir (1 at 2.29 and 2 at 2.33 Å) and 1 S at 2.37 Å. S3 has 3 Ir (2 at 2.32 and 1 at 2.39 Å) and 1 S at 2.37 Å. S4 has 3 Ir (1 at 2.39 and 2 at 2.40 Å). The shortest Ir–Ir distance is 3.58 Å.", "Formation energy: −0.488 eV per atom, from fcc Ir (space group Fm-3m) and orthorhombic S₈ (space group Fddd).", "Magnetism: no moments survive from a start with parallel spins.", "Band gap (OFR2): 0.53 eV, indirect, from a point near k = (0, 0.17, 0.17) to a point near k = (0, 0, 0.1). The least direct gap is 0.65 eV, at a point near k = (0, 0, 0.1). Here k is in the reciprocal axes of the conventional cell."]}, "run_times": {"this_calculation": ["VASP, OFR2 single point, 3 runs (24 atoms): from 3.5 min (18 k-points, spin-polarised, light settings) to 5.4 min (48 k-points) on 16 vCPUs (AMD EPYC), summing to 13 min.", "The learned potential PET-OMat, finite-difference Hessian to precondition DFT's relaxation (24 atoms): 9 s on 4 vCPUs (AMD EPYC).", "VASP, OFR2 relaxation (24 atoms, 24 k-points, 4 steps): 10 min on 16 vCPUs (AMD EPYC).", "VASP, OFR2 single point with band energies (24 atoms, 48 k-points, bands at 139 k-points): 13 min on 16 vCPUs (AMD EPYC).", "Together these used 9.8 vCPU-hours."]}}